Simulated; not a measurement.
{"formula": "LaScO3", "space_group": "Pnma", "property": "the gap in a hybrid whose share of exact exchange follows the crystal's screening", "method": {"name": "a dielectric-dependent hybrid, starting from the crystal as relaxed in r²SCAN", "program": "dft", "run_in": "DD-r²SCANH with spin–orbit coupling", "in_general": "DD-r²SCANH is r²SCAN with a share 1/ε∞ of exact exchange at every range. Elements beyond Ni bring spin–orbit coupling, except beside some lanthanides. Zero-point motion, narrowing wide gaps by up to 1 eV, is omitted. Allowing for both, over 39 solids (Riemelmoser et al., 2026, Nat. Commun. 17, 8323) its mean error was 0.1 eV for gaps under 4.5 eV and 0.4 above. HSE06 rivals it only below 2 eV. The DFT code gives the permittivity and the levels, and our own scripts find the band edges among them.", "caveats": ["This hybrid has no fitted number, but its authors chose r²SCAN as its base by agreement with measured band gaps, and this crystal may have been among those compared."]}, "notes": ["The DFT code calculated the crystal as relaxed in r²SCAN, with no atom moved, in the dielectric-dependent hybrid DD-r²SCANH, which here is r²SCAN with 21.6% exact exchange at every range."], "structure": {"cell": {"a": 5.796, "b": 8.097, "c": 5.678}, "sites": [["La", "4c", 0.0438, 0.25, 0.4891], ["Sc", "4a", 0, 0, 0], ["O", "4c", 0.4679, 0.25, 0.598], ["O", "8d", 0.2042, 0.5522, 0.7043]], "relaxed_in": "r²SCAN", "starting_structure": "a measured one from the Crystallography Open Database"}, "values": {"band_gap_by_DD-r²SCANH_in_eV": 6.64, "excess_of_the_least_direct_gap_over_the_band_gap_by_DD-r²SCANH_in_eV": 0, "electronic_permittivity_by_r²SCAN": 4.63}, "notes_on_the_results": {"notes": ["That share is the inverse of the electronic permittivity, which by perturbation theory in r²SCAN is 4.63, the mean of the principal values 4.54, 4.63 and 4.71.", "Band gap in DD-r²SCANH, with spin–orbit coupling: 6.64 eV, direct, at Γ. Without the coupling the band gap is 6.66 eV."]}, "run_times": {"this_calculation": ["r²SCAN DFPT permittivity and Born charges with their ground state (20 atoms, 36 k-points, further k-points of its own for the field's response): 14 s on 16 vCPUs (AMD EPYC).", "r²SCAN-based global hybrid single point with band energies (20 atoms, 24 k-points, bands at 6 k-points): 90 s on 16 vCPUs (AMD EPYC).", "r²SCAN+SOC single point with band energies (20 atoms, 24 k-points, with a search for the band edges over many further k-points): 14 s on 16 vCPUs (AMD EPYC).", "r²SCAN-based global hybrid+SOC single point (20 atoms, 24 k-points): 7.6 min on 16 vCPUs (AMD EPYC).", "Together these used 2.6 vCPU-hours."]}}